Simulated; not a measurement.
{"material": "amorphous Zn₅₂In₃₃Si₁₅ oxide", "nominal_atomic_percent": {"In": 14.25, "O": 56.8, "Si": 6.48, "Zn": 22.46}, "how_its_cells_were_made": "The learned potential PET-MAD-S 1.6 cooled 6 melts of about 98 atoms (starting temperature 2800 to 3300 K) at 61 to 72 K/ps, with its pressure corrected to DFT's, to 45% of their starting temperature, and then to 300 K in a few ps. VASP, in r²SCAN+rVV10 without spin, then relaxed each glass's atoms and volume at 0 K. Springs kept the hot anions from pairing. So fast a quench leaves more disorder than a real glass has, and the composition may really crystallise or unmix.", "cell": "Number 3 of 6. One cell's values scatter about the glass's.", "atoms_in_the_cell": {"In": 14, "O": 55, "Si": 6, "Zn": 22}, "structure": {"method": "A learned potential's quench, last relaxed in r²SCAN+rVV10 by our DFT code.", "cubic_cell_side_angstrom": 10.609, "positions_angstrom": {"In": [[10.34, 7.04, 4.52], [6.11, 3.59, 8.9], [3.24, 4.91, 7.99], [9.06, 3.79, 3.89], [1.48, 5.29, 2.6], [1.86, 8.34, 2.63], [2.51, 3.07, 10.51], [5.28, 0.53, 0.3], [10.22, 0.33, 3.76], [8.31, 1.88, 6.36], [3.77, 6.8, 5.26], [4.19, 8.34, 8.43], [4.58, 5.89, 0.67], [8.95, 6.41, 1.23]], "O": [[7.14, 7.04, 2.07], [1.57, 1.16, 3.95], [7.05, 8.06, 5.53], [5.1, 4.42, 2.09], [2.26, 5.66, 6.37], [10.23, 0.76, 0.16], [1.54, 4.2, 9.06], [0.55, 9.05, 4.3], [8.47, 5.89, 4.77], [7.71, 6.69, 7.72], [3.3, 9.78, 3.48], [0.25, 8.76, 10.13], [9.92, 2.84, 5.56], [9.51, 9.69, 1.93], [7.26, 2.9, 4.58], [6.56, 0.78, 6.66], [1.5, 9.96, 1.31], [4.97, 7.8, 3.77], [0.04, 6.96, 2.31], [8.72, 4.39, 1.87], [7.46, 3.72, 7.27], [7.2, 10.24, 10.58], [0.23, 4.95, 4.26], [10.21, 5.0, 7.57], [5.06, 9.39, 1.58], [5.91, 10.36, 3.86], [6.75, 4.8, 10.41], [8.98, 0.53, 7.98], [2.64, 6.64, 1.24], [6.55, 1.82, 1.58], [1.7, 1.42, 8.88], [9.31, 1.86, 2.61], [4.72, 3.53, 7.29], [1.19, 3.63, 1.36], [2.61, 6.95, 8.81], [10.31, 7.95, 7.06], [10.4, 5.94, 10.04], [6.26, 8.91, 7.92], [3.98, 10.04, 9.5], [4.09, 4.32, 9.89], [9.77, 3.31, 9.71], [5.82, 1.59, 9.16], [5.21, 5.18, 4.62], [2.1, 6.88, 4.01], [3.34, 1.4, 0.81], [3.04, 8.46, 6.46], [3.36, 0.67, 6.71], [0.91, 0.26, 6.62], [8.83, 10.6, 5.24], [5.15, 6.75, 7.02], [2.9, 4.22, 3.66], [4.62, 2.58, 4.12], [5.34, 7.35, 10.09], [8.31, 7.63, 10.28], [1.98, 2.82, 6.59]], "Si": [[10.54, 9.87, 0.69], [4.87, 9.31, 3.19], [4.5, 4.12, 3.57], [6.56, 7.6, 6.99], [10.57, 4.6, 9.09], [1.96, 1.31, 7.23]], "Zn": [[6.71, 8.47, 0.74], [2.63, 2.53, 4.76], [1.44, 7.07, 10.34], [10.0, 2.94, 1.1], [6.97, 9.97, 5.42], [6.98, 6.47, 9.5], [9.89, 9.83, 6.73], [10.2, 1.52, 9.01], [4.92, 1.4, 7.39], [2.35, 10.59, 10.15], [2.59, 0.81, 2.43], [9.58, 7.68, 8.84], [2.26, 9.9, 5.37], [6.83, 6.84, 3.94], [8.23, 0.66, 1.32], [6.02, 3.81, 5.84], [6.25, 1.63, 3.52], [7.17, 10.6, 8.61], [6.92, 3.72, 1.42], [1.53, 7.37, 7.16], [0.7, 4.22, 6.05], [8.51, 5.25, 6.65]]}}, "density": {"method": "The volume that VASP's r²SCAN+rVV10 gave after the learned potential's quench.", "known_error": "It was 4% from the measured density (root mean square) in 45 oxide glasses and dense films.", "g_per_cm3": 5.69}, "thermal_conductivity": {"method": "Calculated by the harmonic theory of Allen and Feldman, in r²SCAN+rVV10 without spin, by our plane-wave PAW DFT code. That relaxed the cell's atoms again at its volume, to 0.003 eV/Å, and found its force constants by perturbation theory, at 500 eV and Γ. They were interpolated to 4×4×4 wavevectors, with the long-ranged forces of the Born charges. A mode's diffusivity sums its couplings to the others by the heat flux, and we gave that sum's delta function a Gaussian's standard deviation of 1 meV, which is four spacings of the lower half of the modes. The modes have Bose–Einstein statistics, and the structure is frozen at every temperature. Anharmonicity, the long free paths of sound waves, any electrons' heat and a film's interfaces are left out.", "known_error": "It usually reads low, and it failed its check on films. For about 55 bulk oxide glasses at room temperature, it gave a median 0.8 of the measured value, and 0.65 to 1.1 for eight in ten. About a quarter of those were measured as diffusivities, which we multiplied by our own heat capacities. For 19 oxide and nitride films the median was 0.8 too, but that range was 0.5 to 1.6, and it predicted the changes between one laboratory's films no better than assuming none. In–Zn and In–Ga–Zn oxides read 0.45 to 0.75, and no oxide of Hf or Zr could be checked. Other temperatures are nearly unchecked, and the cold values can be much lower still, as Si₃N₄'s was at 100 K.", "at_300_k_w_per_m_k": 0.729, "along_x_y_and_z_at_300_k_w_per_m_k": [0.7, 0.703, 0.785], "by_temperature_w_per_m_k": {"100 K": 0.437, "150 K": 0.561, "200 K": 0.64, "250 K": 0.693, "300 K": 0.729, "400 K": 0.773, "500 K": 0.797, "600 K": 0.811}}, "dielectric_response": {"method": "Perturbation theory in r²SCAN+rVV10 by our DFT code, on a shifted 2×2×2 mesh, with the ions' part from the harmonic modes at Γ. One soft mode can dominate that part in a cell.", "known_error": "These weren't themselves checked against measurements. In 356 oxide cells both constants were a median 2% above those of a method in VASP, whose static constant erred by about 25% against measured oxides. That one was 1.6 to 1.8 times too high for five of nine films with much La or Zr, and only 0.4 to 0.6 of the four highest measured constants, those of Nb₂O₅, SrTa₂O₆, LaLuO₃ and a bismuth borate.", "electronic_dielectric_constant": 3.98, "static_dielectric_constant": 13.7, "mean_born_charges_e": {"In": 3.19, "O": -2.01, "Si": 3.11, "Zn": 2.14}}, "run_times": ["r²SCAN+rVV10 relaxation, perturbation theory with a field and Allen–Feldman sums in our DFT code (97 atoms): 370 s on 16 vCPUs (AMD EPYC)."]}